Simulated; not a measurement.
{"formula": "PtInGe", "space_group": "R-3m", "property": "electric field gradients and quadrupole couplings", "method": {"name": "r²SCAN", "program": "dft", "known_error": "In our tests on 74 crystals, 83 quadrupole couplings of various elements lay typically 10% from the measured ones, and within 25% four times in five, though small ones can be far off."}, "notes": ["Spin–orbit coupling is left out, which can move the gradients at and beside Pt and In. In our tests it moved some heavy elements' by next to nothing, and Bi's in Bi₂Se₃ by over half."], "caution": "Some of these results are doubtful; see the notes after them.", "values": {"sites": null}, "structure": {"cell": {"a": 4.369, "c": 21.706}, "sites": [["Pt", "6c", 0, 0, 0.2413], ["In", "6c", 0, 0, 0.374], ["Ge", "6c", 0, 0, 0.1244]], "relaxed_in": "r²SCAN", "starting_structure": "a calculated one from the Alexandria database"}, "ground_state": {"method": "r²SCAN", "program": "dft", "energy_above_hull_meV_per_atom": 38, "magnetic_order": "none"}, "notes_on_the_results": {"notes": ["The gradients are for atoms at rest. Vzz is the tensor's principal value of largest size, in 10²¹ V/m², and η its asymmetry. None is given as a value, since a gradient at Pt didn't settle.", "The gradient at Pt didn't settle, since its Vzz of about +0.17 changes by 0.34 on a coarser mesh of k-points.", "Vzz at other sites: In +0.05, Ge −0.90.", "At another element's site that isn't called unsure, a coarser mesh of k-points may change the gradient by up to a quarter, or by 0.04 × 10²¹ V/m² where it is small.", "The remaining notes are on the crystal's structure and ground state.", "Another structure of this formula, one from Alexandria in space group P4/nmm, lies 13 meV per atom below the crystal."]}, "run_times": {"this_property": ["r²SCAN single point with electric field gradients (6 atoms, 4,000 k-points, 800 eV cutoff): 27 s on 16 vCPUs (AMD EPYC).", "r²SCAN single point with electric field gradients (6 atoms, 1,728 k-points, 800 eV cutoff): 39 s on 4 vCPUs (AMD EPYC).", "Together these used 9.8 vCPU-minutes."]}}